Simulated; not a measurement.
{"formula": "MgGa2SnN4", "space_group": "I-42m", "property": "Seebeck coefficient against doping and temperature", "of": {"carriers": "electrons"}, "method": {"name": "Boltzmann equation at a constant relaxation time, on r²SCAN's bands with spin–orbit coupling", "program": "The DFT code and BoltzTraP2 26.3.1"}, "notes": ["BoltzTraP2 interpolated the bands from 252 k-points that symmetry leaves distinct, and misses further points near the edges by about 1 meV.", "Each mass is that of one parabolic band with as many electrons and the same conductivity or Seebeck coefficient.", "The values without an axis are for grains of all orientations side by side.", "While one sign of carrier conducts, the coefficient depends on how the relaxation time changes with energy, and not on its length. The second set of values has scattering in proportion to the density of states, which in doped crystals missed measurements by more, nearly always falling short, and sometimes had the wrong sign.", "The highest power factor is sought among the dopings of 10¹⁷ to 10²¹ per cm³ that give the coefficient the carriers' own sign, and leave the Fermi level within 0.5 eV of the gap.", "Doping only moves the Fermi level in the static crystal's bands, which is crude at 10²¹ per cm³. Phonon drag and polarons are left out, and whether the crystal can be so doped or so heated isn't calculated.", "The remaining notes are on the crystal's structure and ground state.", "The gap in r²SCAN is typically 20 to 30% too narrow, by our tests."], "caution": "Some of these results are doubtful; see the notes after them.", "values": {"net_doping_per_cm3": [1e+18, 1e+19, 1e+20, 1e+21], "seebeck_coefficient_microvolt_per_K": {"300 K": [-263, -100, -27, null], "600 K": [-354, -171, -54, null], "900 K": [-411, -221, -80, null]}, "seebeck_coefficient_with_scattering_by_density_of_states_microvolt_per_K": {"300 K": [-213, -64, -9, null], "600 K": [-299, -121, -20, null], "900 K": [-351, -164, -34, null]}, "seebeck_coefficient_by_axis_microvolt_per_K": {"a": {"300 K": [-263, -100, -27, null], "600 K": [-354, -171, -54, null], "900 K": [-410, -221, -80, null]}, "c": {"300 K": [-264, -100, -27, null], "600 K": [-354, -171, -54, null], "900 K": [-411, -221, -80, null]}}, "conductivity_over_relaxation_time_1e18_per_ohm_m_s": {"300 K": [0.16, 1.5, 12, null], "600 K": [0.15, 1.5, 11, null], "900 K": [0.14, 1.4, 11, null]}, "conductivity_over_relaxation_time_by_axis_1e18_per_ohm_m_s": {"a": {"300 K": [0.16, 1.5, 12, null], "600 K": [0.15, 1.5, 11, null], "900 K": [0.14, 1.4, 11, null]}, "c": {"300 K": [0.16, 1.5, 12, null], "600 K": [0.15, 1.5, 11, null], "900 K": [0.14, 1.4, 11, null]}}, "undoped_seebeck_coefficient_microvolt_per_K": {"900 K": -651}, "undoped_seebeck_coefficient_with_scattering_by_density_of_states_microvolt_per_K": {"900 K": -876}, "undoped_seebeck_coefficient_by_axis_microvolt_per_K": {"a": {"900 K": -650}, "c": {"900 K": -652}}, "undoped_conductivity_over_relaxation_time_1e18_per_ohm_m_s": {"900 K": 0.00035}, "undoped_conductivity_over_relaxation_time_by_axis_1e18_per_ohm_m_s": {"a": {"900 K": 0.00035}, "c": {"900 K": 0.00035}}, "undoped_carriers_of_each_sign_per_cm3": {"900 K": 2100000000000000.0}, "fermi_level_above_the_conduction_band_bottom_eV": {"300 K": [-0.01, 0.09, 0.39, null], "600 K": [-0.08, 0.07, 0.38, null], "900 K": [-0.17, 0.03, 0.37, null]}, "conductivity_mass_in_electron_masses": {"300 K": [0.17, 0.18, 0.24, null], "600 K": [0.19, 0.19, 0.25, null], "900 K": [0.2, 0.21, 0.25, null]}, "seebeck_mass_in_electron_masses": {"300 K": [0.16, 0.17, 0.19, null], "600 K": [0.17, 0.17, 0.2, null], "900 K": [0.17, 0.18, 0.2, null]}, "highest_power_factor_over_relaxation_time_1e10_W_per_m_K2_s": {"300 K": 1.6, "600 K": 4.4, "900 K": 7.9}, "doping_at_that_power_factor_per_cm3": {"300 K": 6e+18, "600 K": 2e+19, "900 K": 3e+19}, "seebeck_coefficient_at_that_power_factor_microvolt_per_K": {"300 K": -135, "600 K": -135, "900 K": -135}, "gap_of_these_bands_eV": 1.65}, "structure": {"cell": {"a": 4.642, "c": 9.333}, "sites": [["Mg", "2a", 0, 0, 0], ["Ga", "4d", 0, 0.5, 0.25], ["Sn", "2b", 0, 0, 0.5], ["N", "8i", 0.2499, 0.2499, 0.1336]], "relaxed_in": "r²SCAN", "starting_structure": "a calculated one from the Alexandria database"}, "ground_state": {"method": "r²SCAN", "program": "dft", "energy_above_hull_meV_per_atom": 44, "magnetic_order": "none"}, "notes_on_the_results": {"notes": ["The bands have a gap of 1.65 eV, against a gap of 1.65 eV without spin–orbit coupling.", "Within 0.3 eV of their bottom, the conduction bands have minima at Γ (one valley).", "The undoped values hang on the gap, and the coefficient above all on the assumption that electrons and holes have the same relaxation time. At 900 K they hold only for a perfect crystal, since a real one's defects can outnumber so few carriers. At 900 K the coefficient can be tens of μV/K off, since the sums count no state over 18 kT from the Fermi level. At 300 and 600 K the gap is too wide for the sums to give them.", "A null Seebeck coefficient at one doping is where the Fermi level would lie over 0.5 eV beyond the gap, which wasn't calculated."], "on_the_method": {"known_error": "In our only tests with gaps over 1 eV in r²SCAN, on three oxides and TiCoSb, whose gaps reach 2.2 eV, it fell short of all 14 measured coefficients, typically by a third."}}, "run_times": {"this_property": ["r²SCAN+SOC single point with band energies, 3 runs (8 atoms, 5×5×5 k-mesh): from 11 s (bands at 48 k-points) to 13 s (bands at 109 k-points) on 16 vCPUs (AMD EPYC), summing to 37 s.", "r²SCAN+SOC single point with band energies (8 atoms, 5×5×5 k-mesh, bands at 13 k-points): 14 s on 4 vCPUs (AMD EPYC).", "BoltzTraP2, band interpolation and Boltzmann transport (8 atoms, 14 bands, 252 irreducible k-points): 22 s on 4 vCPUs (AMD EPYC).", "BoltzTraP2, band interpolation and search for valleys (8 atoms, 14 bands, 252 irreducible k-points): 22 s on 4 vCPUs (AMD EPYC).", "Together these used 14 vCPU-minutes."]}}